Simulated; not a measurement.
{"formula": "Sb2Te3", "space_group": "R-3m", "property": "sound speeds, the Debye temperature, and rough estimates of the thermal conductivity", "method": {"name": "Christoffel's equation for sound, starting from the crystal as relaxed in RPBE", "program": "dft", "in_general": "The elastic constants, from strained cells in the ground state's own method, give the speeds and the Debye temperature. Cahill's model gives the conductivity of a glass, and Slack's formula a rough one for the crystal, with no scattering calculated and the anharmonicity guessed from Poisson's ratio. In our test on 51 measured crystals, with r²SCAN's elastic constants, Slack's was typically off by a factor of 2.6, either way. The ground state's own program gives the stresses. Our own scripts fit the elastic constants to them, and apply the published formulas."}, "caution": "Some of these results are doubtful; see the notes after them.", "values": {"longitudinal_sound_speed_of_a_polycrystal_in_km/s": null, "shear_sound_speed_of_a_polycrystal_in_km/s": null, "Debye_mean_of_the_sound_speeds_in_km/s": null, "highest_sound_speed_in_any_direction_in_km/s": null, "lowest_sound_speed_in_any_direction_in_km/s": null, "acoustic_impedance_of_a_polycrystal_in_MRayl": null, "Debye_temperature_from_the_elastic_constants_in_K": null, "least_lattice_thermal_conductivity_at_300_K_by_Cahill's_model_in_W/(m_K)": null, "lattice_thermal_conductivity_at_300_K_by_Slack's_formula_in_W/(m_K)": null}, "structure": {"cell": {"a": 4.369, "c": 39.005}, "sites": [["Sb", "6c", 0, 0, 0.385], ["Te", "3a", 0, 0, 0], ["Te", "6c", 0, 0, 0.2381]], "relaxed_in": "RPBE", "starting_structure": "a measured one from the Crystallography Open Database"}, "notes_on_the_results": {"notes": ["Sound, from the elastic constants by the DFT code's RPBE: there are no speeds to give.", "Elastic constants in GPa (atoms relaxed under strains of about 1%, x along a and y in the plane of a and b): C₁₁ = 43.8, C₁₂ = 9.6, C₁₃ = 0.4, C₃₃ = 1.4, C₄₄ = 0.0, C₁₄ = −0.1.", "Hill's mean would give a bulk modulus of 6.8 GPa and a shear modulus of 4.4 GPa. Those may be far off, and don't count as results, since the strain ε₄ costs too little to tell whether the crystal is mechanically stable."], "on_the_method": {"caveats": ["Its layers, chains or molecules are all but unbound in this functional, so its volume probably depends on where the relaxation stopped."]}}, "run_times": {"this_calculation": ["RPBE relaxation in a fixed cell for the elastic constants, 4 runs (5 atoms, 338 k-points): from 12 s to 40 s (both of those: 3 steps) on 16 vCPUs (Intel Xeon), summing to 88 s.", "RPBE relaxation in a fixed cell for the elastic constants (5 atoms, 338 k-points, 1 step): 7 s on 4 vCPUs (Intel Xeon).", "RPBE single point for the elastic constants (5 atoms, 338 k-points): 11 s on 4 vCPUs (Intel Xeon).", "Together these used 25 vCPU-minutes."]}}